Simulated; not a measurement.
{"series": "CHCCHO* → CHCCO* + H*, on the clean faces of conductors", "what_changes": "the face", "about": "These values are gathered from the members' own records, and the series may have further members that aren't given here. A pair of members is compared in the methods that have both. The methods disagree on it if two put it in opposite orders, each by more than any stated margin, and it's otherwise too close to tell if one is within that margin. Signs are counted likewise. A percentage is null where the mean size is within the margin. Agreement between methods doesn't show that they're right.", "quantities": [{"quantity": "the reaction's energy, in eV", "methods_and_checks": ["Plane-wave PAW DFT. rev-vdW-DF2 made the structures and vibrations, from starts that learned potentials proposed, and r²SCAN+rVV10, optB88-vdW and RPBE are single points on those structures. optB88-vdW is close kin to rev-vdW-DF2, so their agreement shows little, and RPBE has no dispersion, so it binds large fragments too weakly. A star marks what is adsorbed. Each fragment is alone in its cell on a clean face, where a film that grows is crowded and rough. Energies are electronic, with no zero-point energy unless they say so. Against 9 binding energies of H, O and small molecules on Ru, Rh and Ir, derived from measurements, the mean absolute error was 0.33 eV (29% of the mean size) in rev-vdW-DF2, 0.49 (43%) in r²SCAN+rVV10, 0.33 (29%) in optB88-vdW and 0.29 (25%) in RPBE. In rev-vdW-DF2, all of them were too strong. RPBE's error is mostly that of NH₃ and two alkanes, which it binds too weakly or not at all. In rev-vdW-DF2, 7 differences between them of over 0.2 eV (0.61 on average) were 25% off, and 100% had the right sign. So rev-vdW-DF2 missed our pass mark (0.2 eV and 25%, with differences under 50% off and 85% right in sign). Trends between faces are barely tested. No measured case had a halogen, a precursor or a large ligand, or was on Mo or a compound."], "members": [{"member": "Cu(111)", "rev-vdW-DF2": 0.37, "r²SCAN+rVV10": 0.33, "optB88-vdW": 0.41, "RPBE": 0.24}, {"member": "Rh(100)", "rev-vdW-DF2": -0.02, "r²SCAN+rVV10": 0.03, "optB88-vdW": 0.0, "RPBE": -0.28}], "agreement": {"margin": 0.05, "all methods but RPBE": {"on_each_member's_sign": {"agree": 1, "disagree": 0, "too_close_to_tell": 1}, "on_each_pair's_order": {"agree": 1, "disagree": 0}}, "all methods": {"on_each_member's_sign": {"agree": 1, "disagree": 0, "too_close_to_tell": 1}, "on_each_pair's_order": {"agree": 1, "disagree": 0}}, "r²SCAN+rVV10 against rev-vdW-DF2": {"on_each_member's_sign": {"agree": 1, "disagree": 0, "too_close_to_tell": 1}, "on_each_pair's_order": {"agree": 1, "disagree": 0}, "mean_difference": 0.005, "mean_absolute_difference_as_percent_of_the_mean_size": 23.1, "mean_absolute_difference_in_changes_between_members_as_percent_of_their_mean_size": 23.1}, "optB88-vdW against rev-vdW-DF2": {"on_each_member's_sign": {"agree": 1, "disagree": 0, "too_close_to_tell": 1}, "on_each_pair's_order": {"agree": 1, "disagree": 0}, "mean_difference": 0.03, "mean_absolute_difference_as_percent_of_the_mean_size": 15.4, "mean_absolute_difference_in_changes_between_members_as_percent_of_their_mean_size": 5.1}, "RPBE against rev-vdW-DF2": {"on_each_member's_sign": {"agree": 1, "disagree": 0, "too_close_to_tell": 1}, "on_each_pair's_order": {"agree": 1, "disagree": 0}, "mean_difference": -0.195, "mean_absolute_difference_as_percent_of_the_mean_size": 100.0, "mean_absolute_difference_in_changes_between_members_as_percent_of_their_mean_size": 33.3}}}, {"quantity": "the barrier, as the rise from the reactants to the highest of them, the top and the products, in eV", "methods_and_checks": ["Plane-wave PAW DFT. rev-vdW-DF2 made the structures and vibrations, from starts that learned potentials proposed, and r²SCAN+rVV10, optB88-vdW and RPBE are single points on those structures. optB88-vdW is close kin to rev-vdW-DF2, so their agreement shows little, and RPBE has no dispersion, so it binds large fragments too weakly. A star marks what is adsorbed. Each fragment is alone in its cell on a clean face, where a film that grows is crowded and rough. Energies are electronic, with no zero-point energy unless they say so. Against 15 barriers of small molecules on Ru, Rh, Ir and NiAl, derived from measurements (three are those of functionals that match molecular beams, one of them RPBE), the mean absolute error was 0.41 eV (46% of the mean size) in rev-vdW-DF2, 0.50 (55%) in r²SCAN+rVV10, 0.35 (39%) in optB88-vdW and 0.16 (18%) in RPBE. On average rev-vdW-DF2 put the 7 from the gas 0.56 eV (77%) too low, the 5 splittings on the surface 0.29 eV (31%) too low and the 3 recombinations 0.28 eV (22%) too high. In rev-vdW-DF2, 29 differences between them of over 0.2 eV (0.87 on average) were 58% off, and 86% had the right sign. So rev-vdW-DF2 missed our pass mark (0.2 eV and 25%, with differences under 50% off and 85% right in sign). RPBE met it. Trends between faces are barely tested. No measured case had a halogen, a precursor or a large ligand, or was on Mo or a silicide."], "members": [{"member": "Cu(111)", "rev-vdW-DF2": 1.17, "r²SCAN+rVV10": 1.28, "optB88-vdW": 1.2, "RPBE": 1.09}, {"member": "Rh(100)", "rev-vdW-DF2": 0.86, "r²SCAN+rVV10": 1.01, "optB88-vdW": 0.86, "RPBE": 0.56}], "agreement": {"margin": 0.05, "all methods but RPBE": {"on_each_member's_sign": {"agree": 2, "disagree": 0}, "on_each_pair's_order": {"agree": 1, "disagree": 0}}, "all methods": {"on_each_member's_sign": {"agree": 2, "disagree": 0}, "on_each_pair's_order": {"agree": 1, "disagree": 0}}, "r²SCAN+rVV10 against rev-vdW-DF2": {"on_each_member's_sign": {"agree": 2, "disagree": 0}, "on_each_pair's_order": {"agree": 1, "disagree": 0}, "mean_difference": 0.13, "mean_absolute_difference_as_percent_of_the_mean_size": 12.8, "mean_absolute_difference_in_changes_between_members_as_percent_of_their_mean_size": 12.9}, "optB88-vdW against rev-vdW-DF2": {"on_each_member's_sign": {"agree": 2, "disagree": 0}, "on_each_pair's_order": {"agree": 1, "disagree": 0}, "mean_difference": 0.015, "mean_absolute_difference_as_percent_of_the_mean_size": 1.5, "mean_absolute_difference_in_changes_between_members_as_percent_of_their_mean_size": 9.7}, "RPBE against rev-vdW-DF2": {"on_each_member's_sign": {"agree": 2, "disagree": 0}, "on_each_pair's_order": {"agree": 1, "disagree": 0}, "mean_difference": -0.19, "mean_absolute_difference_as_percent_of_the_mean_size": 18.7, "mean_absolute_difference_in_changes_between_members_as_percent_of_their_mean_size": 71.0}}}]}